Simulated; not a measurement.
{"subject": "A step of wet etching: the Si–C bond of Si(OH)₃–CH₃, attacked in water by OH⁻, with 2 further water molecules", "context": "The cluster is a free molecule that stands for one site of a low-k organosilicate, with no lattice to hold it. The etchant is met in TMAH, KOH and ammonia baths. Clusters and etchants are crossed systematically, so this needn't be a workable etch, and one step's rate isn't a film's etch rate.", "cluster_smiles": "O[Si:1](O)(O)[CH3:2]", "etchant_smiles": "[OH-:3]", "numbered_atoms": "1 is the centre, 2 leaves it, and 3 or an atom like it attacks. Protons on N, O, S and halogens are free to move, so the names are of the starting forms.", "total_charge": -1, "method": {"search": "A learned potential (OrbMol-v2), with a correction for the solvent that we fitted to DFT, searched at random for the complexes, intermediates and saddles, with protons passing directly or by way of the other molecules. It kept only paths on which the named etchant breaks the named bond, though a water may bind the centre too, and which leave the cluster's other bonds whole. So an attack by another of the molecules, on another bond or on a capping group may be faster. Most of that search ran on a quicker network that we taught to copy the potential, which then refined the lowest. All structures are closed shells, so no path by way of radicals, or of the solid's own electrons and holes, was searched.", "structures_and_vibrations": "B3LYP-D4 in PySCF, in a C-PCM continuum of water with SMD's radii (but at least 2 Å for metals), then converged the lowest candidates, followed each saddle downhill to both its ends by relaxations in short steps, and gave the vibrations, by differences of its forces. Its basis is def2-SVP on H to F, and def2-TZVP on heavier atoms without the main groups' f functions, with diffuse functions on N, chalcogens and halogens. Every structure, vibration and energy here is from DFT or beyond. ", "energies": "Final energies are single points by PySCF, in the def2-TZVPD basis with density fitting, in SMD's continuum of water at 25 °C, with SMD18's radii for Br and I and at least 2 Å for each metal. Elements past Kr have def2's scalar-relativistic core potentials, and there is no other relativity, no spin–orbit coupling and no counterpoise correction. The second continuum is C-PCM, with 1.2 times the van der Waals radii (1.32 Å for H, and at least 2.4 Å for metals) and no surface tensions. The values in a vacuum are on the same structures. There most ions with two or more negative charges don't bind their last electrons, which only the basis holds in. CCSD(T) is a composite estimate of its basis limit in a vacuum, with ωB97M-V's solvation energy added: Hartree–Fock in quadruple zeta, MP2's correlation extrapolated from triple and quadruple zeta (both by PySCF), and Psi4's DLPNO-CCSD(T) less its local MP2 in triple zeta, with its normal cut-offs, but for a tight one on pairs and looser ones on triples. The bases are jun-cc-pV(n+d)Z for H, B to F and Al to Cl, cc-pwCVnZ for the d block, and aug-cc-pwCVnZ less its highest diffuse shell for the heavier p block, with core potentials from Cu on. The d block's outer cores and the heavier p block's d shells are correlated, and other cores are frozen. On 14 small reactions of ours, the local approximation was 0.014 eV (0.6% of their mean size) from canonical CCSD(T) on average, and at most 0.04 eV (3%), and bound every complex a little too weakly.", "charges_and_bond_orders": "Charges, Wiberg's bond orders (both in intrinsic atomic orbitals) and frontier levels are ωB97M-V's in SMD. Atoms are numbered by their lines in that point's own structure, and angles are in degrees.", "free_energies": "A free energy adds to each method's energy the zero-point and thermal terms of a rigid rotor and harmonic oscillator, with Grimme's free-rotor entropy for soft modes, at 1 mol/L. Each state is the lowest arrangement that was found for it, with no symmetry number or entropy of conformers, so values are for one bond. Changes of conformer and of hydrogen bonds, the moves of protons away from an intermediate's centre or within the reactants' and products' complexes, and a metal's uptake of water are all taken to be fast.", "barriers_and_rates": "The barrier is the largest rise in free energy along the path, from the separate reactants, their complex, or any intermediate that is reached before that rise's top. B3LYP-D4, with estimated thermal terms, judges which minima off the path are so reached. But where such a minimum seemed deep enough to raise the barrier, and its way in lay within about 30 kJ/mol of that top, ωB97M-V at 25 °C settles it for all methods. Every method's barrier is along the path that is lowest by ωB97M-V, which needn't be its own lowest. Rates are Eyring's, with no tunnelling or recrossing. The continuum is that of pure water at 25 °C at every temperature, which is a rough stand-in for a hot or concentrated bath, and its own entropy is counted in the energy. Bringing molecules together costs a gas's entropy here, so a barrier from the separate reactants probably grows too fast with temperature, by roughly 15 kJ/mol in 100 K, and these rates give no reliable activation energy."}, "known_errors": "These calculations missed their check against measurements, in every method. On 31 measured rates of molecules in water, ωB97M-V's barriers are 13 kJ/mol (17%) off on average, which is over a hundredfold in rate. It orders 49 of 53 clearly different pairs of molecules' rates rightly, but its differences are about as far off as the measured ones are large. Against 19 etch rates of Si, Ge and their compounds, each taken as one site's barrier, it's 27 kJ/mol (30%) off, and orders only 16 of 21 clear pairs rightly, so it doesn't predict selectivities. Its 22 activation energies are 30 kJ/mol (51%) too low on average. No molecule tested an oxidation, fluoride's attack on Si, or any bond of Si or Ge but Si–O, and nothing tested HfO₂, ZrO₂, a low-k film or any III–V compound but AlN. Water's own path also runs in such a bath, so a barrier above water's doesn't mean that this etchant slows the step. In our own tests, three new searches in place of the one, with an earlier and less thorough way of following them up, moved 102 barriers by 4 kJ/mol (6%) on average, 13 of them by over 10, and by at most 26. Converging and vibrating the structures again in a triple-zeta basis on every atom moved 21 smaller cases' barriers by 1.2 kJ/mol (1.4%) on average, and by at most 4. The forces leave out the grid's response. Adding it, on a finer grid, moved 34 structures' free energies by 0.3 kJ/mol on average (0.4% of a typical barrier), and by at most 3.", "separate_reactants": {"about": "The zero of every level is the cluster alone at 1 mol/L, and the etchant together with its waters at 1 mol/L, each in the continuum.", "cluster": {"centre": "Si2", "centre's_charge": 1.86, "centre's_neighbours": [{"atoms": "Si2–C1", "group": "CH₃, which leaves", "length_ang": 1.842, "bond_order": 0.79, "charge": -0.95}, {"atoms": "Si2–O3", "group": "OH", "length_ang": 1.65, "bond_order": 0.74, "charge": -0.92, "hydrogen_bonds_accepted": 0, "angle_from_the_leaving_atom": 114}, {"atoms": "Si2–O4", "group": "OH", "length_ang": 1.65, "bond_order": 0.74, "charge": -0.92, "hydrogen_bonds_accepted": 0, "angle_from_the_leaving_atom": 114}, {"atoms": "Si2–O5", "group": "OH", "length_ang": 1.651, "bond_order": 0.75, "charge": -0.92, "hydrogen_bonds_accepted": 0, "angle_from_the_leaving_atom": 106}], "highest_filled_eV": -11.13, "lowest_empty_eV": 0.699}, "etchant_with_its_waters": {"molecules": "OH⁻ + 2 H₂O", "highest_filled_eV": -9.597}}, "mechanism": "associative: the centre takes a new group, and the bond breaks afterwards", "lowest_path_found": [{"point": "the reactants' complex", "molecules": "SiCH₅O₃⁻ + 3 H₂O", "free_energy_at_25_C_kJ_per_mol": {"ωB97M-V": -9.1, "PBE0-D3(BJ)": -9.5, "r²SCAN-D4": -13.9, "LC-ωPBE-D3(BJ)": -3.6, "CCSD(T)": -9.6, "ωB97M-V in C-PCM": -16.4}, "energy_without_thermal_terms_by_ωB97M-V_kJ_per_mol": -76.4, "centre": "Si2", "centre's_charge": 1.79, "centre's_neighbours": [{"atoms": "Si2–C5", "group": "CH₃, which leaves", "length_ang": 1.86, "bond_order": 0.76, "charge": -0.94}, {"atoms": "Si2–O1", "group": "O", "length_ang": 1.6, "bond_order": 0.95, "charge": -1.1, "hydrogen_bonds_accepted": 2, "angle_from_the_leaving_atom": 115}, {"atoms": "Si2–O3", "group": "OH", "length_ang": 1.674, "bond_order": 0.7, "charge": -0.96, "hydrogen_bonds_accepted": 0, "angle_from_the_leaving_atom": 108}, {"atoms": "Si2–O4", "group": "OH", "length_ang": 1.679, "bond_order": 0.69, "charge": -0.93, "hydrogen_bonds_accepted": 0, "angle_from_the_leaving_atom": 104}]}, {"point": "saddle 1", "what": "Between the two ends of its descents, Si2–O6 forms.", "unstable_mode_per_cm": "186i", "that_mode_mostly_changes": ["Si2–O6"], "free_energy_at_25_C_kJ_per_mol": {"ωB97M-V": 38.2, "PBE0-D3(BJ)": 43.0, "r²SCAN-D4": 36.9, "LC-ωPBE-D3(BJ)": 45.1, "CCSD(T)": 40.2, "ωB97M-V in C-PCM": 30.3}, "energy_without_thermal_terms_by_ωB97M-V_kJ_per_mol": -24.2, "centre": "Si2", "centre's_charge": 1.79, "centre's_neighbours": [{"atoms": "Si2–C5", "group": "CH₃, which leaves", "length_ang": 1.865, "bond_order": 0.77, "charge": -0.93}, {"atoms": "Si2–O1", "group": "OH", "length_ang": 1.667, "bond_order": 0.73, "charge": -0.93, "hydrogen_bonds_accepted": 0, "angle_from_the_leaving_atom": 119}, {"atoms": "Si2–O3", "group": "OH", "length_ang": 1.676, "bond_order": 0.71, "charge": -0.93, "hydrogen_bonds_accepted": 0, "angle_from_the_leaving_atom": 120}, {"atoms": "Si2–O4", "group": "OH", "length_ang": 1.706, "bond_order": 0.65, "charge": -0.95, "hydrogen_bonds_accepted": 0, "angle_from_the_leaving_atom": 99}, {"atoms": "Si2–O6", "group": "OH", "length_ang": 2.323, "bond_order": 0.23, "charge": -0.91, "hydrogen_bonds_accepted": 2, "angle_from_the_leaving_atom": 84}]}, {"point": "intermediate 1", "what": "an adduct", "molecules": "SiCH₇O₄⁻ + 2 H₂O", "free_energy_at_25_C_kJ_per_mol": {"ωB97M-V": 25.4, "PBE0-D3(BJ)": 32.4, "r²SCAN-D4": 27.6, "LC-ωPBE-D3(BJ)": 32.3, "CCSD(T)": 23.9, "ωB97M-V in C-PCM": 19.6}, "energy_without_thermal_terms_by_ωB97M-V_kJ_per_mol": -48.9, "centre": "Si2", "centre's_charge": 1.78, "centre's_neighbours": [{"atoms": "Si2–C5", "group": "CH₃, which leaves", "length_ang": 1.887, "bond_order": 0.73, "charge": -0.93}, {"atoms": "Si2–O1", "group": "OH", "length_ang": 1.707, "bond_order": 0.68, "charge": -0.94, "hydrogen_bonds_accepted": 0, "angle_from_the_leaving_atom": 118}, {"atoms": "Si2–O3", "group": "OH", "length_ang": 1.719, "bond_order": 0.64, "charge": -0.89, "hydrogen_bonds_accepted": 1, "angle_from_the_leaving_atom": 122}, {"atoms": "Si2–O4", "group": "OH", "length_ang": 1.788, "bond_order": 0.55, "charge": -0.98, "hydrogen_bonds_accepted": 0, "angle_from_the_leaving_atom": 95}, {"atoms": "Si2–O8", "group": "OH", "length_ang": 1.823, "bond_order": 0.51, "charge": -0.91, "hydrogen_bonds_accepted": 1, "angle_from_the_leaving_atom": 91}]}, {"point": "saddle 2", "what": "Between the two ends of its descents, Si2–C5 breaks and H15 moves from O6 to C5.", "unstable_mode_per_cm": "324i", "that_mode_mostly_changes": ["C5–H15", "Si2–C5"], "free_energy_at_25_C_kJ_per_mol": {"ωB97M-V": 113.4, "PBE0-D3(BJ)": 117.3, "r²SCAN-D4": 113.0, "LC-ωPBE-D3(BJ)": 130.2, "CCSD(T)": 113.8, "ωB97M-V in C-PCM": 100.1}, "energy_without_thermal_terms_by_ωB97M-V_kJ_per_mol": 52.7, "centre": "Si2", "centre's_charge": 1.88, "centre's_neighbours": [{"atoms": "Si2–C5", "group": "CH₃, which leaves", "length_ang": 2.76, "bond_order": 0.19, "charge": -1.07}, {"atoms": "Si2–O1", "group": "OH", "length_ang": 1.662, "bond_order": 0.71, "charge": -0.93, "hydrogen_bonds_accepted": 0, "angle_from_the_leaving_atom": 80}, {"atoms": "Si2–O3", "group": "OH", "length_ang": 1.657, "bond_order": 0.72, "charge": -0.92, "hydrogen_bonds_accepted": 0, "angle_from_the_leaving_atom": 81}, {"atoms": "Si2–O4", "group": "OH", "length_ang": 1.657, "bond_order": 0.72, "charge": -0.95, "hydrogen_bonds_accepted": 0, "angle_from_the_leaving_atom": 177}, {"atoms": "Si2–O6", "group": "OH", "length_ang": 1.669, "bond_order": 0.68, "charge": -0.92, "hydrogen_bonds_accepted": 1, "angle_from_the_leaving_atom": 73}], "other_changing_bonds": [{"atoms": "C5–H15", "length_ang": 1.918, "bond_order": 0.12}]}, {"point": "the products' complex", "molecules": "SiH₃O₄⁻ + CH₄ + 2 H₂O", "free_energy_at_25_C_kJ_per_mol": {"ωB97M-V": -99.6, "PBE0-D3(BJ)": -92.8, "r²SCAN-D4": -104.2, "LC-ωPBE-D3(BJ)": -91.5, "CCSD(T)": -102.3, "ωB97M-V in C-PCM": -102.9}, "energy_without_thermal_terms_by_ωB97M-V_kJ_per_mol": -156.2, "centre": "Si2", "centre's_charge": 1.87, "centre's_neighbours": [{"atoms": "Si2–C5", "group": "CH₄, which leaves", "length_ang": 3.976, "bond_order": 0, "charge": -0.67}, {"atoms": "Si2–O1", "group": "OH", "length_ang": 1.675, "bond_order": 0.67, "charge": -0.94, "hydrogen_bonds_accepted": 0}, {"atoms": "Si2–O3", "group": "OH", "length_ang": 1.668, "bond_order": 0.68, "charge": -0.94, "hydrogen_bonds_accepted": 0}, {"atoms": "Si2–O4", "group": "OH", "length_ang": 1.654, "bond_order": 0.71, "charge": -0.96, "hydrogen_bonds_accepted": 0}, {"atoms": "Si2–O7", "group": "O", "length_ang": 1.58, "bond_order": 1.02, "charge": -1.15, "hydrogen_bonds_accepted": 1}], "imaginary_modes_counted_as_real_per_cm": ["14i"]}], "barrier": {"at_25_C_kJ_per_mol": {"ωB97M-V": 122.5, "PBE0-D3(BJ)": 126.9, "r²SCAN-D4": 126.9, "LC-ωPBE-D3(BJ)": 133.8, "CCSD(T)": 123.3, "ωB97M-V in C-PCM": 116.4}, "range_over_the_methods_kJ_per_mol": 17.4, "that_range_as_percent_of_ωB97M-V's_barrier": 14, "by_ωB97M-V_it_runs": "from the reactants' complex to saddle 2", "its_parts_by_ωB97M-V_kJ_per_mol": {"energy_in_a_vacuum": 118.6, "the_continuum": 10.5, "zero_point_energy": -7.5, "thermal_enthalpy": -0.6, "minus_T_times_entropy": 1.5}, "the_same_rise_by_the_structures'_B3LYP-D4_kJ_per_mol": 152.6}, "rates": [{"celsius": 25, "barrier_by_ωB97M-V_kJ_per_mol": 122.5, "log10_of_the_rate_per_second_with_1_mol_per_L_of_etchant": {"ωB97M-V": -8.7, "PBE0-D3(BJ)": -9.4, "r²SCAN-D4": -9.4, "LC-ωPBE-D3(BJ)": -10.7, "CCSD(T)": -8.8, "ωB97M-V in C-PCM": -7.6}, "log10_of_the_dilute_rate_constant_from_the_separate_reactants_by_ωB97M-V_L_per_mol_s": -7.1}, {"celsius": 80, "barrier_by_ωB97M-V_kJ_per_mol": 123.1, "log10_of_the_rate_per_second_with_1_mol_per_L_of_etchant": {"ωB97M-V": -5.3, "PBE0-D3(BJ)": -5.9, "r²SCAN-D4": -5.9, "LC-ωPBE-D3(BJ)": -7.8, "CCSD(T)": -5.4, "ωB97M-V in C-PCM": -4.4}}], "net_reaction": {"about": "That bond's reaction with the neutral reagent, between separate molecules in the continuum with no explicit water, each at 1 mol/L but for water, which is pure. Against eight measured equilibria, ωB97M-V's net reactions are 28 kJ/mol (109%) too favourable for the four in which HF replaces a borate's OH, and 6 (47%) off on average for the rest.", "smiles": "C[Si](O)(O)O + O >> C + O[Si](O)(O)O", "free_energy_at_25_C_kJ_per_mol": {"ωB97M-V": -99.2, "PBE0-D3(BJ)": -93.7, "r²SCAN-D4": -103.7, "LC-ωPBE-D3(BJ)": -94.5, "CCSD(T)": -100.1, "ωB97M-V in C-PCM": -107.6}, "energy_without_thermal_terms_by_ωB97M-V_kJ_per_mol": -90.0}, "starts_in_the_search": 8317, "doubts": ["Some of these results are doubtful; see the notes after them."], "series": ["Si–CH₃, with OH or F on the centre, in which what changes is the number of F groups on the centre", "Si–CH₃, with OH or OSiH₃ on the centre, in which what changes is the number of OSiH₃ groups on the centre", "Si–CH₃, with OH or CH₃ on the centre, in which what changes is the number of CH₃ groups on the centre", "Si(OH)₃ bound to an organic group, in which what changes is the group that leaves", "Si(OH)₃ bound to a bridging C, in which what changes is the group that leaves", "Si(OH)₃–CH₃ with each etchant"], "structures_ang": {"the separate cluster": ["C -1.303 -0.130 0.599", "Si 0.368 -0.042 -0.171", "O 1.531 -0.867 0.659", "O 0.465 -0.794 -1.636", "O 0.737 1.563 -0.290", "H -1.301 0.343 1.595", "H -1.620 -1.178 0.714", "H -2.048 0.391 -0.025", "H 1.711 -0.606 1.575", "H -0.128 -0.497 -2.342", "H 1.587 1.818 -0.679"], "the reactants' complex": ["O 1.022 0.510 0.022", "Si 0.324 -0.481 1.066", "O -1.323 -0.583 0.778", "O 0.473 0.027 2.659", "C 1.021 -2.205 1.088", "O -0.276 2.746 -0.450", "O -2.000 0.842 -1.572", "O 0.481 -0.105 -2.483", "H -0.523 3.139 0.400", "H -1.638 -0.122 -0.032", "H 0.162 0.923 2.854", "H 2.086 -2.198 1.371", "H 0.941 -2.663 0.088", "H 0.482 -2.850 1.801", "H 0.257 1.917 -0.215", "H -1.575 1.647 -1.197", "H -1.254 0.425 -2.061", "H 0.750 0.090 -1.528", "H 0.590 -1.062 -2.587"], "saddle 1": ["O 0.667 -1.575 0.303", "Si -0.118 -0.423 1.216", "O -1.758 -0.246 0.922", "O -0.271 -1.334 2.650", "C 0.868 1.012 1.885", "O -0.059 0.786 -0.767", "O -1.902 0.344 -2.599", "O 1.752 -0.424 -2.106", "H 1.010 -1.295 -0.568", "H -1.882 0.251 0.098", "H -0.791 -2.146 2.563", "H 1.807 1.136 1.324", "H 0.304 1.954 1.794", "H 1.116 0.864 2.947", "H 0.075 1.727 -0.589", "H -1.193 0.529 -1.904", "H -2.020 -0.616 -2.580", "H 1.054 0.175 -1.656", "H 1.340 -0.718 -2.932"], "intermediate 1": ["O -1.284 -1.701 1.611", "Si -0.320 -0.444 0.973", "O -0.891 1.177 0.967", "O 0.325 -0.111 2.607", "C 1.354 -0.907 0.235", "O 0.102 0.375 -2.794", "O -0.011 2.700 -1.180", "O -1.117 -0.630 -0.657", "H -1.789 -2.144 0.915", "H -0.681 1.625 1.799", "H 0.727 -0.890 3.012", "H 1.968 -1.473 0.953", "H 1.912 0.016 -0.002", "H 1.274 -1.492 -0.694", "H 0.992 -0.007 -2.827", "H 0.108 1.989 -1.845", "H -0.336 2.207 -0.390", "H -0.333 -0.053 -1.996", "H -2.001 -0.235 -0.688"], "saddle 2": ["O -0.238 -0.151 -1.667", "Si -0.920 0.433 -0.267", "O -2.575 0.503 -0.221", "O -0.601 2.055 -0.371", "C -1.455 -2.256 0.052", "O -0.150 -0.044 1.135", "O 2.491 0.582 1.378", "O 2.103 2.658 -0.374", "H -0.328 -1.120 -1.666", "H -2.919 -0.398 -0.103", "H 0.350 2.309 -0.418", "H -1.139 -2.782 -0.875", "H -2.560 -2.373 0.091", "H -1.075 -2.892 0.881", "H -0.423 -1.014 1.087", "H 1.548 0.279 1.322", "H 3.013 -0.154 1.024", "H 2.512 2.453 -1.229", "H 2.365 1.912 0.221"], "the products' complex": ["O 0.608 -1.686 -1.902", "Si 0.646 -0.019 -1.741", "O 1.372 0.456 -3.166", "O 1.820 0.372 -0.644", "C -0.816 -1.760 1.521", "O 1.004 1.450 1.754", "O -0.778 0.597 -1.444", "O -1.385 1.992 0.620", "H 0.021 -2.145 -1.285", "H 0.896 0.229 -3.978", "H 1.530 0.730 0.230", "H -0.970 -2.327 2.450", "H 0.259 -1.593 1.364", "H -1.226 -2.329 0.673", "H 0.861 0.754 2.413", "H 0.093 1.696 1.438", "H -1.327 -0.790 1.589", "H -1.150 1.458 -0.226", "H -1.460 2.913 0.334"]}, "notes_on_the_results": {"doubts": ["The structures' own method gives a barrier 30 kJ/mol higher, so ωB97M-V's own saddle may lie elsewhere."]}, "run_times": ["search by a learned potential (OrbMol-v2) plus a model of solvation, 3 runs (8 to 19 atoms): 84 to 1,155 s each on 16 vCPUs (AMD EPYC).", "convergence of saddles, with the descents to their ends, by B3LYP-D4 in C-PCM water, in PySCF, 2 runs (19 atoms): 516 to 627 s each on 4 vCPUs (AMD EPYC).", "relaxation of the lowest candidates by B3LYP-D4 in C-PCM water, in PySCF, 8 runs (3 to 19 atoms): 17 to 441 s each on 4 vCPUs (AMD EPYC, Intel Xeon).", "vibrations by B3LYP-D4 in C-PCM water, in PySCF, 5 runs (19 atoms): 223 to 265 s each on 16 vCPUs (AMD EPYC, Intel Xeon).", "vibrations by B3LYP-D4 in C-PCM water, in PySCF, 5 runs (3 to 11 atoms): 7 to 157 s each on 4 vCPUs (AMD EPYC).", "search by a learned potential (OrbMol-v2) plus a model of solvation, 3 runs (3 to 9 atoms): 10 to 208 s each on 4 vCPUs (AMD EPYC).", "def2-TZVPD single points in PySCF, in four functionals in SMD water, and in ωB97M-V also in C-PCM and a vacuum, 10 runs (3 to 19 atoms): 18 to 356 s each on 4 vCPUs (AMD EPYC, Intel Xeon)."]}